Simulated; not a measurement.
{"formula": "HfMn2", "space_group": "P6_3/mmc", "property": "relaxed structure and ground state", "method": {"name": "vdW-DF2", "program": "VASP 6.6.1", "in_general": "The crystal is relaxed with density functional theory in VASP, a plane-wave PAW code, using vdW-DF2, a nonlocal van der Waals functional, with spin. DFT starts from a learned potential's guess (PET-MAD or PET-OMat) where that lies near the starting structure, and from the starting structure too where the guess goes far. A few collinear magnetic orders are tried wherever a moment survives, and the relaxation keeps the starting symmetry unless such an order lowers it. All this is at 0 K, for perfectly ordered crystals, without zero-point energy, spin–orbit coupling or a Hubbard U. VASP gives the energies, forces and stresses, and our own optimiser moves the atoms and the cell, with the stress corrected for the finite cutoff.", "caveats": ["This functional's exchange is a GGA's, which makes a magnetic insulator's gap far too narrow, or closes it. In our test rev-vdW-DF2 gave NiCl₂ 1.0 eV, where HSE06 gave 4.2."]}, "notes": ["This functional's exchange is a GGA's, which makes a magnetic insulator's gap far too narrow, or closes it. In our test rev-vdW-DF2 gave NiCl₂ 1.0 eV, where HSE06 gave 4.2."], "values": {"volume_Å3_per_atom": 14.85, "density_g_per_cm3": 10.75, "formation_energy_eV_per_atom": -0.264, "band_gap_eV": 0.0, "magnetic_order": "ferromagnetic", "net_spin_moment_μB_per_formula_unit": 1.26, "largest_atomic_spin_moment_μB": 1.25}, "structure": {"cell": {"a": 4.974, "c": 8.319}, "sites": [["Hf", "4f", "1/3", "2/3", 0.0643], ["Mn", "2a", 0, 0, 0], ["Mn", "6h", 0.8292, 0.6584, 0.25]], "relaxed_in": "vdW-DF2", "starting_structure": "a measured one from the Crystallography Open Database", "before_relaxation": {"space_group": "P6_3/mmc", "cell": {"a": 4.995, "c": 8.213}, "sites": [["Hf", "4f", "1/3", "2/3", 0.063], ["Mn", "2a", 0, 0, 0], ["Mn", "6h", 0.833, 0.666, 0.25]]}}, "measured": ["Measured at an unlisted temperature: a = 4.995 Å and c = 8.213 Å (Wernick and Haszko, Journal of Physics and Chemistry of Solids 18, 207, 1961; COD 1523075). The relaxed volume is 0.4% larger. In the measured cell, the relaxed fractional coordinates put every atom within 0.04 Å of its measured place."], "notes_on_the_results": {"notes": ["Relaxed HfMn₂: space group P6_3/mmc, 12 atoms in the primitive cell, 14.85 Å³ per atom, 10.75 g/cm³", "Neighbours: Hf has 12 Mn (3 at 2.92, 6 at 2.93 and 3 at 2.97 Å) and 4 Hf (3 at 3.06 and 1 at 3.09 Å). Mn1 has 6 Mn at 2.55 Å and 6 Hf at 2.92 Å [icosahedron]. Mn2 has 6 Mn (2 at 2.42 and 4 at 2.55 Å) and 6 Hf (4 at 2.93 and 2 at 2.97 Å) [icosahedron].", "Formation energy: −0.264 eV per atom, from hcp Hf (space group P6_3/mmc) and antiferromagnetic γ-Mn (space group I4/mmm, not its usual form).", "Magnetism: undecided, since the lowest states are too close to rank with confidence. The results here are for one of them, which is ferromagnetic, with a net moment of 1.26 μB per formula unit (μ₀M = 0.329 T). The moments within atomic spheres, whose radii are about 0.4 of each atom's shortest bond and so grow with it, are Hf −0.12, Mn1 1.25, Mn2 0.56 μB.", "This is the lowest state found from 29 collinear starts (two more did not converge). On the structure relaxed from parallel spins, rougher runs with fewer k-points give the states these energies in meV per Mn, by the share of pairs that are opposed: parallel, 0; 2/3 of Mn2–Mn2 at 2.42 Å, none at 2.55 Å and all of Mn1–Mn1 at 4.16 Å (0.2 to 1.5 μB on Mn), +4.6; 2/3 of Mn2–Mn2 at 2.42 Å, none at 2.55 Å and none of Mn1–Mn1 at 4.16 Å, +7.3; all of Mn2–Mn2 at 2.42 Å and all at 2.55 Å (0.3 to 0.6 μB on only half of the Mn), +13.4. The list leaves out further states, from +11.0 up.", "Band gap (vdW-DF2): none, so it is a metal. The density of states at the Fermi level, averaged over about 0.1 eV, is 1.21 per eV per atom. Its spin polarisation is 42%, in favour of the majority spin."]}, "run_times": {"this_calculation": ["VASP, vdW-DF2 single point, 30 runs (12 atoms): from 2.0 min (48 k-points, spin-polarised, light settings) to 34 min (196 k-points, spin-polarised, light settings) on 16 vCPUs, summing to 6.0 h.", "VASP, vdW-DF2 single point, 6 runs (24 atoms, spin-polarised): from 16 min to 57 min (both of those: 96 k-points, light settings) on 32 vCPUs, summing to 2.8 h.", "The learned potential PET-OMat, finite-difference Hessian to precondition DFT's relaxation, 9 runs: from 8 s (12 atoms) to 11 s (24 atoms) on 4 vCPUs, summing to 88 s.", "VASP, vdW-DF2 relaxation, 8 runs (12 atoms): from 9.8 min (320 k-points, 3 steps) to 1.7 h (144 k-points, spin-polarised, 10 steps) on 16 vCPUs, summing to 4.7 h.", "VASP, vdW-DF2 relaxation (24 atoms, 54 k-points, spin-polarised, 9 steps): 4.3 h on 32 vCPUs (AMD EPYC).", "VASP, vdW-DF2 single point, with its SCF unconverged, 4 runs (12 atoms, 196 k-points, spin-polarised, light settings): 83 to 98 min each on 16 vCPUs (AMD EPYC), summing to 5.9 h.", "VASP, check of an input that wasn't run, unfinished, 2 runs: 2 s each on 16 vCPUs (AMD EPYC).", "VASP, vdW-DF2 single point with band energies (12 atoms, 320 k-points, bands at 88 k-points, spin-polarised): 10 min on 16 vCPUs (AMD EPYC).", "Together these used 500 vCPU-hours."]}}